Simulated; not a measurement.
{"film": "amorphous In–Ga oxide (In:Ga = 1:5)", "defect": "one H in an oxygen vacancy", "series": "Single H atoms in oxygen vacancies in amorphous In–Ga oxide (In:Ga = 1:5), from site to site", "method": "Plane-wave PAW DFT in our DFT code, at the one k-point (¼, ¼, ¼) and at the film's own fixed lattice. r²SCAN found the structures, with the middle of a smooth cutoff at 330 eV in the searches and then at 540 eV. HSE06, DD-PBE0 and HISS are single points at those structures, at 510 eV. DD-PBE0 has 1/ε∞ = 0.298 of exact exchange, by the film's calculated ε∞, and HISS is a double range-separated hybrid. An even number of electrons was relaxed without spin, and then tested for a lower magnetic state in r²SCAN, but in the hybrids only at saddles with a narrow gap. \"HSE06, relaxed\" is no single point, but has each structure converged again in HSE06. At each charge DFT relaxed starting structures about the site, and for a full shell that stayed there a learned potential proposed more. The lowest form at the site was taken, which needn't be the lowest in the cell. Where hops were searched, it then settled, step by step, into any lower minimum that it reaches with its electrons kept, either over less than 0.2 eV or, if that minimum is no hop away, by a way no higher than its lowest hop. Values are for the settled form unless they say otherwise. Only forms with the H on metal were searched, and a hydroxyl beside trapped electrons may lie lower. Further electrons count as the defect's if a metal within 4.2 Å of the H has a good share of them, so their trap may be a new bond beside it. Some starts at −1 moved metals or an O by 1 to 3 Å to make room for one, and how fast such a form arises is unknown. The learned potential followed up only the first round of those starts, and only where that gave a new or lower form. A formation energy has the Fermi level at the conduction edge, counts O from ½O₂ and H from ½H₂ at rest, and has Kumagai and Oba's correction for a charge's images. A level (q/q′) is the Fermi level at which those charges tie. Levels are counted from the same method's conduction edge in the perfect cell, with its atoms at rest, so a negative one is in the gap and a positive one in the band. That edge is at Γ, from a 2×2×2 mesh. Electrons that spread over more than a quarter of the atoms are the band's, and give no value. Atoms' shares and charges, lengths and harmonic wavenumbers are r²SCAN's. A free energy adds the ideal gas and three modes for each atom that comes or goes, and no other change in the film's vibrations or edges. To see whether the glass itself had relaxed, each full shell's form was undone, with any missing O put back in the best of up to 25 holes. A form one hop away wasn't, and may include such a gain. It's the end of one of the lowest few hops, and others may end lower. In, Ga and Zn count as bonded to O within 2.65, 2.35 and 2.5 Å, and to H within 2.45, 2.2 and 2.25. A bond to O is broken or made if it passes that by 0.15 Å on both sides. Coordinates are in Å from the O, the vacant site, the H or the middle of two H.", "film's_making": "The film is modelled by 8 cubic, periodic and stoichiometric cells of 180 atoms, with no surface and no hydrogen of their own. A learned potential cooled each from a melt, at 10 K/ps from 1,900 to 700 K, at no pressure. r²SCAN relaxed the cells to zero pressure, though a cube keeps a shear stress of about 1 GPa, and aged them: it put a vacancy (neutral, and +2) or a proton at each O, or a hydride beside each metal atom, relaxed, undid that and relaxed again, and kept any form that was over 0.04 eV lower with no O–O or metal–metal bond. A wider search can still find lower ones. A sputtered or ALD film isn't made so, and its structure may differ.", "known_errors": "At 34 sites r²SCAN's search was repeated with twice the effort and another seed. Of their 60 forms, 49 kept their energy within 0.05 eV. Seven came out lower, by up to 0.4 eV (about 30% of r²SCAN's gap), and four higher, by up to 0.75. Forms in five compositions were relaxed again in cells eight times as large, in r²SCAN at the lower cutoff and with no new search. Some bare vacancies then gave their electrons to the band, and fell by 0.4 to 1.5 eV (30% of r²SCAN's gap or more), so the small cell can hold forms that a film wouldn't. They were all three neutral ones whose filled level lay within 0.3 eV of the conduction edge, three of 13 from there to 0.7, and seven of nine at +1 within 0.6, but none of 13 deeper forms. With electrons kept at the defect, 39 levels moved by 0.05 eV (root mean square; 4% of that gap), and 81 formation energies by 0.06, but 20 others, in which more than five atoms move over 0.5 Å, by 0.18 (15%). At the same structures, 16 r²SCAN levels differed in VASP by 0.04 eV, and 40 formation energies by 0.07 (root mean squares; 3 and 5% of the gap). From each method's conduction edge, 29 levels lay on average 0.57 eV higher in r²SCAN than in the RPA with G₀W₀'s edge, and 0.40 higher in HSE06 (19 and 14% of G₀W₀'s gap). DD-PBE0's and HISS's differed from the RPA's by 2 and 5% of it (root mean squares), though their gaps are 17% wider. Those tests were made before starts that rearrange the film were added at −1. With about twice the starts, that form's energy then stayed within 0.05 eV at 11 of 16 sites, fell at two, by up to 0.7 eV (about half of r²SCAN's gap), and rose at three, by up to 0.5. In cells eight times as large, 20 forms with two electrons trapped beside one H were relaxed again too. Five of the nine whose filled level lay over r²SCAN's conduction edge or within 0.3 eV of it gave them to the band, but none of 11 deeper ones. With their electrons kept, their levels moved by 0.05 eV (root mean square; 3% of r²SCAN's gap). ", "lab_check": "We found no measured thermodynamic level or formation energy of this defect in an amorphous film, so those and their trends with composition are unchecked. In crystalline ZnO, r²SCAN makes H on an O site a shallow donor, as is observed. Five of hydrogen's harmonic wavenumbers in crystalline ZnO and In₂O₃ were 5.3% from measured ones in r²SCAN (root mean square, with the stretches' anharmonicity taken out), which just misses our bar of 5%. This defect's two were 8% low and 5% high. HSE06's gap of amorphous InGaZnO₄ is 21% under measured ones, and DD-PBE0's and HISS's are 8 to 9% over.", "cell": {"atoms": "In12 Ga60 O108", "side_Å": 13.06, "film's_density_g/cm³": 5.5}, "site": "cell 3, site 95 (Ga3), an O that was chosen at random, apart from its cell's others", "that_O_in_the_perfect_film": {"its_metals_(and_how_many_O_each_has)": "Ga at 1.84 Å (4 O), Ga at 1.84 Å (4 O), Ga at 1.92 Å (5 O)", "Bader_charge_e": -1.32, "electron's_potential_energy_over_the_mean_at_O_eV": -0.75, "atoms_within_3.5_Å_xyz": "O 0.00 0.00 0.00; Ga -0.88 1.48 -0.65; Ga 1.52 -0.20 1.02; Ga -0.96 -1.60 -0.44; O -2.59 -0.71 0.36; O 0.53 -2.03 -1.76; O 0.92 -1.00 2.54; O -1.36 2.52 0.83; O 2.83 -1.01 -0.05; O -2.27 0.99 -1.86; O 1.77 0.49 -2.50; O 0.00 2.62 -1.78; O -0.85 -2.96 0.82; O 2.72 1.19 1.23; Ga 2.29 -1.52 -1.81; O -1.88 -2.05 -1.98"}, "cell's_gap_eV": {"r²SCAN": 2.07, "HSE06": 3.22, "DD-PBE0": 4.42, "HISS": 4.27, "HSE06, relaxed": 3.26}, "calculated_static_permittivity_in_the_correction": 11.8, "charges": [{"charge": "+1", "starting_structures": "25", "hydrogen_is": "H on metal", "hydrogen": [{"nearest_O_Å": 2.303, "its_metals": "Ga at 1.60 Å (4 O), Ga at 1.94 Å (4 O)", "Bader_charge_e": -0.48}], "has_settled_at_another_O_site": {"its_metals_(and_how_many_O_each_has)": "Ga at 1.85 Å (4 O), Ga at 2.02 Å (5 O), Ga at 2.03 Å (5 O)", "Bader_charge_e": -1.33, "electron's_potential_energy_over_the_mean_at_O_eV": 0.23}, "from_the_chosen_site_Å": 1.83, "film's_change": {"furthest_move": "O by 2.30 Å", "move_over_0.5_Å": "4 O and 2 Ga", "bonds_broken": "3 Ga–O", "bonds_made": "1 In–O and 3 Ga–O"}, "atoms_within_3.5_Å_xyz": "H 0.00 0.00 0.00; Ga 0.51 -1.44 0.47; Ga -1.59 -0.17 -1.11; O -1.19 -1.89 -0.55; O 0.74 2.25 -0.08; O -2.15 0.98 0.29; Ga 1.55 1.29 1.28; O 2.13 -0.41 1.04; O -0.84 1.04 -2.30; Ga -1.02 2.45 0.82; O 0.03 1.66 2.28; Ga 0.68 2.06 -1.91; O 1.77 -2.27 -0.67; O 0.06 -2.45 1.96; O 0.90 -1.12 -3.12", "H's_wavenumbers_cm⁻¹": [1803, 1245, 533], "formation_energy_eV": {"r²SCAN": 3.85, "HSE06": 3.89, "DD-PBE0": 4.42, "HISS": 4.51, "HSE06, relaxed": 3.92}, "of_which_the_images'_correction_in_r²SCAN_eV": 0.07, "formation_energy_at_the_chosen_site,_before_it_settles_eV": {"r²SCAN": 4.47, "HSE06": 4.62, "DD-PBE0": 5.19, "HISS": 5.36, "HSE06, relaxed": 4.65}, "to_add_for_a_free_energy_eV": {"note": "Those two gases can't be in equilibrium together. In H₂, water sets a far lower potential for O, which wasn't calculated."}}, {"charge": "0", "starting_structures": "13, of which 3 trapped their charge elsewhere in the film and 6 gave electrons to the conduction band", "hydrogen_is": "H on metal", "hydrogen": [{"nearest_O_Å": 2.32, "its_metals": "Ga at 1.54 Å (3 O), Ga at 2.03 Å (5 O)", "Bader_charge_e": -0.4}], "trapped_electrons": {"of_the_highest_filled_level": "Ga with 3 O has 34% (and gains 0.53 e), Ga with 4 O has 10% (and gains 0.18 e)", "closest_of_those_metals": "Ga–Ga at 2.98 Å, against 3.45 in the perfect film"}, "from_the_chosen_site_Å": 0.67, "film's_change": {"furthest_move": "O by 1.46 Å", "move_over_0.5_Å": "1 O and 1 Ga", "bonds_broken": "1 Ga–O", "bonds_made": "2 Ga–O"}, "trapped_electrons'_Kohn–Sham_level_eV": {"r²SCAN": -0.9, "HSE06": -1.53, "DD-PBE0": -2.6, "HISS": -2.2, "HSE06, relaxed": -1.49}}, {"charge": "−1", "starting_structures": "114, of which 12 gave electrons to the conduction band, 17 trapped their charge elsewhere in the film and 4 went to another place or bonding", "hydrogen_is": "H on metal", "hydrogen": [{"nearest_O_Å": 2.307, "its_metals": "Ga at 1.55 Å (4 O)", "Bader_charge_e": -0.4}], "trapped_electrons": {"of_the_highest_filled_level": "Ga with 3 O has 23% (and gains 0.73 e), Ga with 3 O has 18% (and gains 0.54 e)", "closest_of_those_metals": "Ga–Ga at 2.37 Å, against 3.19 in the perfect film"}, "from_the_chosen_site_Å": 0.85, "film's_change": {"furthest_move": "O by 1.51 Å", "move_over_0.5_Å": "10 O and 2 Ga", "bonds_broken": "1 In–O and 5 Ga–O", "bonds_made": "2 In–O and 7 Ga–O"}, "atoms_within_3.5_Å_xyz": "H 0.00 0.00 0.00; Ga -1.34 0.62 -0.47; Ga 1.42 -1.37 1.00; O 0.48 -2.23 -0.35; O -2.25 -1.10 0.73; O 1.13 0.24 -2.41; O 0.95 2.53 0.15; O -1.83 1.85 0.87; O 2.47 0.18 1.19; O -0.84 1.85 -1.91; Ga -1.33 -2.49 -0.05; Ga 1.07 2.25 -1.78; Ga 1.92 1.89 1.57; O 0.56 -1.86 2.55; O -2.74 0.20 -1.74; Ga -0.56 3.19 1.28", "H's_wavenumbers_cm⁻¹": [1942, 813, 602], "trapped_electrons'_Kohn–Sham_level_eV": {"r²SCAN": -1.58, "HSE06": -2.36, "DD-PBE0": -3.45, "HISS": -3.08, "HSE06, relaxed": -2.38}, "formation_energy_eV": {"r²SCAN": 4.43, "HSE06": 4.17, "DD-PBE0": 3.79, "HISS": 4.29, "HSE06, relaxed": 4.15}, "of_which_the_images'_correction_in_r²SCAN_eV": 0.11, "to_add_for_a_free_energy_eV": {"note": "Those two gases can't be in equilibrium together. In H₂, water sets a far lower potential for O, which wasn't calculated."}}], "level_(+1/−1)_from_the_conduction_edge_eV": {"r²SCAN": 0.29, "HSE06": 0.14, "DD-PBE0": -0.32, "HISS": -0.11, "HSE06, relaxed": 0.11}, "stable_charge_at_the_conduction_edge,_before_any_hop": {"r²SCAN": "+1", "HSE06": "+1", "DD-PBE0": "−1", "HISS": "−1", "HSE06, relaxed": "+1"}, "those_methods_agree_on_it": false, "formation_energy_of_this_site's_vacancy_with_no_H,_before_any_settling_elsewhere,_by_charge_eV": {"+2": {"r²SCAN": 5.43, "HSE06": 5.89, "DD-PBE0": 7.02, "HISS": 7.33, "HSE06, relaxed": 5.92}, "0": {"r²SCAN": 4.32, "HSE06": 4.15, "DD-PBE0": 4.27, "HISS": 4.63, "HSE06, relaxed": 4.15}}, "energy_of_filling_it_from_H₂,_for_each_H,_with_electrons_at_the_conduction_edge_eV": {"from charge 0 to +1": {"r²SCAN": 0.16, "HSE06": 0.47, "DD-PBE0": 0.92, "HISS": 0.73, "HSE06, relaxed": 0.5}, "from charge +2 to +1": {"r²SCAN": -0.96, "HSE06": -1.27, "DD-PBE0": -1.83, "HISS": -1.97, "HSE06, relaxed": -1.27}}, "notes": ["At charge +1, it settled outside the places or the bonding that were searched, and the values are for where it went.", "At charge −1, a start whose charge was trapped further off, and so doesn't count as this defect's, lay 0.1 eV lower in the search."], "note_on_the_runs": "A run of rough relaxations has up to four, with the time of all and the steps of the longest.", "run_times": ["rough r²SCAN relaxations of a search, in our DFT code, 85 runs (180 atoms): 92 to 4,433 s each on 4 vCPUs (AMD EPYC, AMD EPYC 9755, Intel Xeon).", "relaxations with a learned potential, and not DFT, 3 runs (180 atoms): 6 to 8 s each on one shared H100.", "r²SCAN relaxation and single point, in our DFT code, 6 runs (180 atoms): 154 to 832 s each on 8 vCPUs (AMD EPYC, AMD EPYC 9755, Intel Xeon).", "single points in HSE06, DD-PBE0, HISS, with the search for lower states, in our DFT code, 6 runs (180 atoms): 40 to 99 s each on one H100.", "HSE06 relaxation and single point, in our DFT code, 6 runs (180 atoms): 23 to 46 s each on one H100.", "r²SCAN force constants by finite differences, in our DFT code, 3 runs (180 atoms): 268 to 388 s each on 8 vCPUs (AMD EPYC, AMD EPYC 9755).", "the molecule O₂ in each method, in our DFT code (2 atoms): 52 s on one H200.", "the molecule H₂ in each method, in our DFT code (2 atoms): 52 s on one H200.", "single points in r²SCAN, HSE06, DD-PBE0, HISS, with the search for lower states, in our DFT code (180 atoms): 137 s on one H100.", "single points in HSE06, with the search for lower states, in our DFT code (180 atoms): 44 s on one H100."]}